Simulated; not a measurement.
{"formula": "CeGdH2Br4", "space_group": "P-6m2", "property": "refractive index and optical absorption", "method": {"name": "r²SCAN+rVV10 by independent particles, moved to HSE06's gap, without excitons, local fields, phonons or spin–orbit coupling", "program": "dft", "known_error": "We have no test on magnets, and in our tests on 54 other crystals with direct gaps over 1.2 eV, it missed the refractive index measured below the gap by 3% on average."}, "notes": ["Spin–orbit coupling, which is left out, splits a partly filled f shell, and may change the gap and this spectrum markedly.", "The onsets share the error of HSE06's gap. We have no test on such magnets, and in our tests on 44 magnetic insulators of 3d metals HSE06 missed the measured gap by 0.7 eV on average.", "Coordinates of k are in the reciprocal axes of the conventional cell.", "The remaining notes are on the crystal's structure and ground state.", "r²SCAN leaves the 4f electron of trivalent Ce at the Fermi level, which can make an insulator a metal. A partly filled 4f shell has several states in r²SCAN, and a calculation can end in one that is up to 0.1 eV per atom above the lowest.", "Beside the open 4f shell of trivalent Ce, Eu or Yb, the gap in r²SCAN+rVV10 usually opens at the 4f levels, and was 4 to 8 times too narrow in our tests on five oxides.", "r²SCAN+rVV10 can choose the wrong magnetic order, or give one to a crystal that really has none."], "caution": "Some of these results are doubtful; see the notes after them.", "structure": {"cell": {"a": 3.947, "c": 13.972}, "sites": [["Ce", "1a", 0, 0, 0], ["Gd", "1b", 0, 0, 0.5], ["H", "1c", "1/3", "2/3", 0], ["H", "1f", "2/3", "1/3", 0.5], ["Br", "2h", "1/3", "2/3", 0.3647], ["Br", "2i", "2/3", "1/3", 0.1413]], "relaxed_in": "r²SCAN+rVV10", "starting_structure": "a calculated one from the Open Quantum Materials Database"}, "values": {"refractive_index_at_long_wavelengths": 1.91, "electronic_permittivity": 3.65, "refractive_index_at_589_nm": 1.94, "refractive_index_at_589_nm_by_polarisation": {"across c": 1.97, "along c": 1.89}, "birefringence_at_long_wavelengths": 0.077, "birefringence_at_589_nm": 0.088, "abbe_number": 41, "onset_of_direct_absorption_at_1_per_μm_eV": 3.87, "onset_above_band_gap_eV": 0.0, "onset_of_direct_absorption_at_10_per_μm_eV": 6.73, "direct_absorption_at_589_nm_per_μm": 0, "efficiency_of_an_ideal_solar_cell_0.5_μm_thick_by_direct_absorption_percent": 0.1}, "ground_state": {"method": "r²SCAN+rVV10", "program": "dft", "energy_above_hull_meV_per_atom": 7, "magnetic_order": "ferrimagnetic", "kind_of_order_is_decided_in_this_method": false}, "notes_on_the_results": {"notes": ["Every transition is moved up by 3.06 eV, which makes the least direct gap 3.87 eV, as in HSE06. That is also its band gap.", "The transition across r²SCAN+rVV10's least direct gap, at a point near k = (0.22, 0.22, 0.48), is weak: its Kane energy 2|p|²/m is 0.01 eV, as a mean over polarisations (0.02 across c and 0.00 along c). No transition at that point up to 3.0 eV higher has a mean Kane energy of 1 eV.", "Some polarisation reaches 1 per μm at 3.87 eV, but from 4.36 to 4.53 eV none does, and only at 4.82 eV do they all. By axis, it is first reached at 3.87 eV across c and 4.82 eV along c. In between, the strongest absorption falls back to 0.03 per μm, at 4.40 eV.", "Up to 11 eV, the mean ε₂, smoothed by 0.1 eV, has peaks of 0.57 at 4.1 eV and 4.2 at 8.4 eV.", "The shift exceeds the gap that it corrects, so the strength of the absorption near the edge is uncertain. Where that absorption is strong, the index is uncertain too, even at long wavelengths. In a magnet one shift for all transitions is crude, and those within an ion's own shell, which colour many such crystals, are missing. Its magnetic order, with its orbitals, has less symmetry than the given structure, and so adds to any difference between polarisations. Domains, or warmth, would average that part out. Local fields would lower the index and the absorption most for light polarised perpendicular to its layers. In our tests on four layered semiconductors, that index less the one within the layers was 0.2 to 0.6 too high, so a large birefringence may be half the real one, and a small one many times too small or of the wrong sign. r²SCAN+rVV10 misplaces the f levels of Ce and Gd, so the transitions from or to them are unreliable.", "The order of its spins splits polarisations that the given structure makes alike, so the spread of the onsets is unsure, and the birefringence may owe something to that order.", "A weaker band lies below the main absorption, and the onset at 1 per μm may be either's.", "The remaining notes are on the crystal's structure and ground state.", "The magnetic order is undecided, since the lowest states are too close to rank with confidence.", "A distortion to a lower symmetry strains the crystal by up to 0.2% and shifts atoms by up to 0.01 Å, which is averaged out in the structure that is given."]}, "run_times": {"this_property": ["HSE06 single point with band energies, with its SCF unconverged, 2 runs (8 atoms, 42 k-points, bands at 6 k-points, spin-polarised): 42 to 69 s each on 16 vCPUs (Intel Xeon).", "PBEsol+U single point, 3 runs (8 atoms, 16 k-points, spin-polarised): 9 to 56 s each on 4 vCPUs, summing to 83 s.", "PBEsol+U search for the lowest filling of the orbitals (8 atoms, 16 k-points, spin-polarised, light settings): 23 s on 4 vCPUs (Intel Xeon).", "HSE06 single point with band energies (8 atoms, 42 k-points, bands at 6 k-points, spin-polarised): 10 min on 16 vCPUs (Intel Xeon).", "r²SCAN+rVV10 single point with independent-particle optics, 2 runs (8 atoms, 192 k-points, spin-polarised): 3.4 min (1 k-point for the optics, 37 empty bands) and 13 min (60 empty bands, k·p interpolation between the k-points) on 4 vCPUs (Intel Xeon).", "Together these used 4.4 vCPU-hours."]}}